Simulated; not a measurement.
{"formula": "Ba2MgIr4Ge4", "space_group": "Cmcm", "property": "a calculation that gave no result", "of": {"calculation": "a search for hops corrected by DFT", "settings": {"ion": "Ge", "by": "interstitial", "directions": 3}}, "method": {"name": "a search for hops corrected by DFT, for the crystal as relaxed in r²SCAN", "program": "UPET 0.3.1, and the DFT code"}, "structure": {"cell": {"a": 11.129, "b": 7.135, "c": 11.596}, "sites": [["Ba", "8e", 0.2048, 0, 0], ["Mg", "4c", 0, 0.0183, 0.25], ["Ir", "8f", 0, 0.3223, 0.6299], ["Ir", "8g", 0.1274, 0.3676, 0.25], ["Ge", "8f", 0, 0.3345, 0.0772], ["Ge", "8g", 0.1854, 0.7063, 0.25]], "relaxed_in": "r²SCAN", "starting_structure": "a calculated one from the Materials Project"}, "ground_state": {"method": "r²SCAN", "program": "dft", "energy_above_hull_meV_per_atom": 0, "magnetic_order": "none"}, "notes_on_the_results": {"notes": ["No barrier is given for interstitial Ge in all three directions, since one candidate hop's saddle wasn't reached or wasn't sought, and the learned potential's rough energy halfway along it, 1.35 eV in this supercell, leaves open that this hop gives a lower path, once 0.05 eV is allowed for that energy's error. The search ran in the learned potential PET-MAD, in a supercell of 66 atoms that repeats every 11.1 Å, with the crystal's lattice held. The interstitial is neutral, since the crystal is a metal. As the potential relaxes it, without DFT, the interstitial can rest in several forms. Form A is at (0.13, 0.02, 0.75), with 2 Ge at 2.48 to 2.82 Å, 1 Mg at 2.56 Å and 4 Ir at 2.64 to 2.75 Å (1 atom of Mg has moved 1.1 Å). Form B, which is 0.83 eV higher, is at (0.00, 0.00, 0.00), with 2 Ir at 2.46 Å, 2 Ge at 2.66 Å, 2 Ba at 2.83 Å and 2 Mg at 2.95 Å. Form C, which is 1.26 eV higher, is a pair of Ge atoms 2.36 Å apart that share one Ge2 site. Form D, which is 1.40 eV higher, is a pair of Ge atoms 2.48 Å apart that share one Ge1 site. Form E, which is 1.40 eV higher, is at (0.12, 0.47, 0.03), with 3 Ir at 2.44 to 2.52 Å and 2 Ge at 2.45 to 2.55 Å. Form F, which is 1.53 eV higher, is a pair of Ge atoms 2.32 Å apart that share one Ge1 site. In r²SCAN, with the potential's correction for the cell's size, form A is the lowest, and form F is 1.71 eV higher. Energies are counted from the interstitial's lowest form, and the potential's values, with the same correction for the cell's size, are in brackets. Those values, all of the potential's other figures below and the lengths of the hops come from structures that the potential relaxed and DFT didn't. The interstitial's hops calculated in r²SCAN are one from form A to form C, in which 2 atoms move together, by 2.46 and 1.20 Å, with its saddle at 1.49 eV (1.33); one from form D to form F, of 0.83 Å, at 1.71 eV (1.53); one from form A to form B, of 3.23 Å along ⟨102⟩, at 1.73 eV (1.66); one from form A to form F, in which 2 atoms move together, by 2.60 and 0.94 Å, at 1.73 eV (1.66); one from form B to form D, in which 2 atoms move together, by 1.99 and 1.68 Å, at 1.74 eV (1.60); one from form A to form D, in which 2 atoms move together, by 2.81 and 1.68 Å, at 1.74 eV (1.70); one from form B to form E, in which 2 atoms move together, by 2.54 and 1.71 Å, at 1.74 eV (1.60); one from form B to form F, in which 2 atoms move together, by 1.85 and 0.94 Å, at 1.75 eV (1.62); one from form C to form F, in which 3 atoms move, but not in step, by 3.05, 1.40 and 1.19 Å, at 1.87 eV (1.70); one from form D to form E, in which 2 atoms move together, by 0.92 and 0.85 Å, at 1.92 eV (1.49). The potential's own energies, on structures that it relaxed and DFT didn't, give 1.66 eV. Taken as they stand, DFT's give a path in all three directions at 1.73 eV, which includes +0.08 eV for the cell's size, from structures that the potential relaxed and DFT didn't. That figure is at best an upper limit, and doesn't count as a value. The path also needs 1 other kind of hop, with a lower saddle, which only the potential calculated. In the supercell the potential has 0.49 eV for the saddle that limits its own easiest path, and on the same structures, with no atom moved, a second potential, PET-OMat, has 0.53 eV."]}, "run_times": {"this_calculation": ["The learned potential PET-MAD, relaxations and nudged elastic bands for an interstitial's hops, then single points of the smaller cell in PET-OMat (67 atoms, at least 44 paths, minima and saddles relaxed again with 265 atoms): 2.6 h on 16 vCPUs (AMD EPYC).", "The learned potential PET-MAD, finite-difference Hessian to precondition DFT's steps, 12 runs (67 atoms): 36 to 69 s each on 4 vCPUs, summing to 10 min.", "r²SCAN single point, 49 runs (67 atoms, 48 k-points): 1.8 to 3.9 min each on 16 vCPUs, summing to 2.2 h.", "Together these used 77 vCPU-hours."]}}